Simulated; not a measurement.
{"formula": "Mo2Fe6P3", "space_group": "Pmmn", "property": "electric field gradients and quadrupole couplings", "method": {"name": "r²SCAN", "program": "dft", "known_error": "In our tests on 74 crystals, none a known magnet or with a U, 83 quadrupole couplings lay typically 10% from the measured ones, but small ones can be far off, and in four salts with nearly degenerate d orbitals Fe's Mössbauer splittings were mostly 1.6 to 3 times too large."}, "notes": ["The gradients are for atoms at rest. Vzz is the tensor's principal value of largest size. A coupling is the size of eQVzz/h, for the isotope's tabulated quadrupole moment Q (Stone, IAEA, INDC(NDS)-0833, 2021). A site's number counts its element's sites in the structure's order.", "The gradients are those of the magnetic state, whose order, uneven filling of the orbitals or slight distortion can give a site a gradient or an asymmetry that the structure's symmetry forbids. Where it makes a site's atoms differ, the largest is given. An NQR line leaves out the hyperfine field of that order, which would split it.", "The remaining notes are on the crystal's structure and ground state.", "r²SCAN puts the magnetic metals Cr, Fe and Co too low in energy beside many of their compounds, so one that has been made can seem unstable, most of all where that element is among its competing phases.", "r²SCAN can give a metal moments that are too large, or that the real one lacks, and can choose the wrong order."], "caution": "Some of these results are doubtful; see the notes after them.", "structure": {"origin_choice": 2, "cell": {"a": 3.333, "b": 13.343, "c": 5.961}, "sites": [["Mo", "4e", 0.25, 0.0763, 0.1152], ["Fe", "2a", 0.25, 0.25, 0.7199], ["Fe", "2b", 0.25, 0.75, 0.9382], ["Fe", "4e", 0.25, 0.0412, 0.6259], ["Fe", "4e", 0.25, 0.6526, 0.5499], ["P", "2a", 0.25, 0.25, 0.2955], ["P", "4e", 0.25, 0.6185, 0.1679]], "relaxed_in": "r²SCAN", "starting_structure": "a guess, made by putting other elements into another crystal's structure, and relaxing or resizing it with learned potentials"}, "values": {"sites": {"Mo": {"Vzz_1e21_V_per_m2": -2.82, "asymmetry": 0.2, "Vzz_axis": "at 64° to its shortest bond (to P)", "isotope": "95Mo", "quadrupole_coupling_size_MHz": 1.5, "highest_NQR_line_MHz": 0.447}, "Fe1": {"Vzz_1e21_V_per_m2": -1.62, "asymmetry": 0.44}, "Fe2": {"Vzz_1e21_V_per_m2": -1.51, "asymmetry": 0.67}, "Fe3": {"Vzz_1e21_V_per_m2": 0.76, "asymmetry": 0.14}, "Fe4": {"Vzz_1e21_V_per_m2": -3.41, "asymmetry": 0.06}, "P1": {"Vzz_1e21_V_per_m2": -2.02, "asymmetry": 0.65}, "P2": {"Vzz_1e21_V_per_m2": 1.82, "asymmetry": 0.86}}}, "ground_state": {"method": "r²SCAN", "program": "dft", "energy_above_hull_meV_per_atom": 62, "magnetic_order": "ferromagnetic", "kind_of_order_is_decided_in_this_method": false}, "notes_on_the_results": {"notes": ["By Löwdin's projections, Mo's d orbitals hold 5.54 electrons, and dxy + dx²−y² − (dxz + dyz)/2 − dz² is −0.02, with z along the axis of Vzz. These counts move charge from anions to cations, so they compare only between sites with like neighbours, and to about 0.03 electron. A positive imbalance makes Vzz more positive, but uneven p orbitals, which aren't counted, often outweigh it.", "At Fe1, Fe2, Fe3, Fe4, P1 and P2, a coarser mesh of k-points may change the gradient by up to a quarter, or by 0.04 × 10²¹ V/m² where it is small.", "Where the asymmetry is near 1, Vzz's sign and axis say little.", "The remaining notes are on the crystal's structure and ground state.", "The magnetic order is undecided, since the lowest states are too close to rank with confidence."]}, "run_times": {"this_property": ["r²SCAN single point with electric field gradients, 2 runs (22 atoms, spin-polarised): 3.2 min (336 k-points) and 4.2 min (720 k-points) on 16 vCPUs (Intel Xeon).", "r²SCAN single point (22 atoms, 360 k-points, spin-polarised): 3.6 min on 16 vCPUs (Intel Xeon).", "Together these used 2.9 vCPU-hours."]}}